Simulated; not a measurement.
{"formula": "Sr4La2Bi3O2", "space_group": "I4/mmm", "property": "Bader charges", "method": {"name": "r²SCAN+rVV10, with Bader's analysis of the density", "program": "our DFT code", "known_error": "In our tests on over 100 crystals, our DFT code's and VASP's mean charges of an element differed by 0.01 e in the median, and by about 0.3 e at most, in perchlorates, where our DFT code's match a calculation with all the electrons."}, "notes": ["Sites are numbered by element in the order of the structure's list, and are given only where an element's atoms differ by 0.05 e or more.", "A Bader charge is not an oxidation state: in a salt it's usually smaller, and in an alloy it also counts how the atoms share the space.", "Our own script averages the atoms' charges, and gives any maximum of the density on a bond between two like atoms of a non-metal or metalloid to those atoms.", "Electrons between the atoms, as in an electride, count as an atom's unless the density has a maximum there.", "The values leave out spin–orbit coupling."], "values": {"mean_charges_e": {"Sr": 1.39, "La": 1.6, "Bi": -1.93, "O": -1.48}, "charges_of_unlike_sites_e": {"Bi1": -2.0, "Bi2": -1.9}, "mean_basin_volumes_Å3": {"Sr": 19.6, "La": 26.6, "Bi": 54.6, "O": 17.3}}, "structure": {"cell": {"a": 4.966, "c": 26.746}, "sites": [["Sr", "8g", 0, 0.5, 0.0846], ["La", "4e", 0, 0, 0.3067], ["Bi", "2a", 0, 0, 0], ["Bi", "4e", 0, 0, 0.1792], ["O", "4e", 0, 0, 0.3929]], "relaxed_in": "r²SCAN+rVV10", "starting_structure": "a calculated one from the Alexandria database"}, "ground_state": {"method": "r²SCAN+rVV10", "program": "our DFT code", "energy_above_hull_meV_per_atom": 67, "magnetic_order": "none"}, "run_times": {"this_property": ["Our DFT code, r²SCAN+rVV10 single point with Bader charges (11 atoms, 288 k-points): 51 s on 4 vCPUs (AMD EPYC)."]}}